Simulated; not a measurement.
{"formula": "FeGaRuO6", "space_group": "P-31c", "property": "Mössbauer parameters", "of": {"nucleus": "99Ru"}, "method": {"name": "r²SCAN", "program": "dft", "known_error": "In our tests its isomer shifts missed 11 measured ones by 0.06 mm/s on average, of a range of 1.9."}, "notes": ["The parameters are for atoms at rest. Velocities are for the γ ray of 89.4 keV. They are calculated without the U, on the structure and in the magnetic order that r²SCAN+U gave. The coupling is eQVzz, for the excited level's tabulated quadrupole moment Q of +231 mb (Stone, IAEA, INDC(NDS)-0833, 2021).", "The hyperfine field rests on the calculated magnetic order, leaves out its orbital and dipolar parts, which can be as large, and isn't given as a value. In our tests on two oxides, with parallel spins, it was 0.9 and 2.9 times the measured one.", "The isomer shift is against Ru metal, from the density at the nucleus by a straight line that is fitted to the measured shifts of 11 sites. Four of those are complex ions, which we calculated in salts of our own choice. We haven't compared this nucleus's calculated couplings with measured ones.", "The gradients are those of the magnetic state, whose order, uneven filling of the orbitals or slight distortion can give a site a gradient or an asymmetry that the structure's symmetry forbids.", "The gradient at Ru depends on how its open d shell is filled, which spin–orbit coupling, left out here, can change. In our tests on four salts of Fe with nearly degenerate d orbitals, the splittings were mostly 1.6 to 3 times too large.", "The remaining notes are on the crystal's structure and ground state.", "r²SCAN+U can choose the wrong magnetic order, or give one to a crystal that really has none."], "caution": "The crystal's structure or ground state is in some doubt; see the notes after the results.", "structure": {"cell": {"a": 4.961, "c": 8.637}, "sites": [["Fe", "2b", 0, 0, 0], ["Ga", "2c", "1/3", "2/3", 0.25], ["Ru", "2d", "2/3", "1/3", 0.25], ["O", "12i", 0.0078, 0.3479, 0.6286]], "relaxed_in": "r²SCAN+U (U = 2.5 eV on Fe)", "starting_structure": "a calculated one from the Alexandria database"}, "values": {"sites": {"Ru": {"isomer_shift_mm_per_s": 0.26, "quadrupole_coupling_mm_per_s": 0.56, "Vzz_1e21_V_per_m2": 7.2, "asymmetry": 0, "Vzz_axis": "along c", "contact_hyperfine_field_T": null}}}, "ground_state": {"method": "r²SCAN+U", "program": "dft", "energy_above_hull_meV_per_atom": 100, "magnetic_order": "ferrimagnetic"}, "notes_on_the_results": {"notes": ["At Ru the calculation gives a contact hyperfine field of +37.6 T, counted as positive along the crystal's net spin moment.", "By Löwdin's projections, Ru's d orbitals hold 5.92 electrons, and dxy + dx²−y² − (dxz + dyz)/2 − dz² is +0.10, with z along the axis of Vzz. These counts move charge from anions to cations, so they compare only between sites with like neighbours, and to about 0.03 electron. A positive imbalance makes Vzz more positive, but uneven p orbitals, which aren't counted, often outweigh it.", "The remaining notes are on the crystal's structure and ground state.", "The Ru ions lie on a symmetry axis and, by a rough count from the net moment, may have their d level partly filled. Uniform strains that split it led to no clearly lower state, but no run started from a Jahn–Teller distortion that alternates from ion to ion. So r²SCAN+U could have missed a gap that needs such a distortion, or an order of the orbitals or charges.", "The electrons with a U may settle in several states, and this is the lowest that a search found in this cell.", "The crystal comes out as a metal with its U, which suits insulators: a U favours moments, and an order of charges or orbitals that would open a gap can be missed.", "The ground state leaves out spin–orbit coupling, which is strong on Ru, and can change or remove the moments, and with them the order and any gap."]}, "run_times": {"this_property": ["r²SCAN single point (18 atoms, 75 k-points, spin-polarised): 30 s on 4 vCPUs (AMD EPYC).", "r²SCAN single point, 2 runs (18 atoms, 600 k-points, spin-polarised): 31 to 33 s each on 16 vCPUs (AMD EPYC).", "r²SCAN single point with electric field gradients, 2 runs (18 atoms, spin-polarised): 32 s (600 k-points) and 50 s (1,296 k-points) on 16 vCPUs (AMD EPYC).", "Together these used 41 vCPU-minutes."]}}